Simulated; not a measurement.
{"formula": "Ba3W2O9", "space_group": "R-3c", "property": "point defect", "of": {"defect": "K on Ba's site"}, "method": {"name": "r²SCAN supercell at one k-point, searched from several starting structures in PBEsol, corrected for its size, and set against HSE06's band edges", "program": "VASP 6.6.1, with our DFT code for the band edges and the permittivity, and pydefect 0.10.1 for the correction", "known_error": "Twenty-four acceptors' levels were 0.26 eV from measured ones on average, and mostly too deep, and localised holes were up to 0.8 eV too deep; formation energies were 0.5 eV off for Schottky and Frenkel pairs, nearly all in halides, and a like calculation of neutral oxygen vacancies was 0.8 eV off."}, "notes": ["Charges from +1 to −1 were calculated, in a supercell of 56 atoms whose images lie 10.2 Å apart. There, at one mean-value k-point, away from Γ, VASP relaxed seven defect structures with PBEsol, and then, with r²SCAN, the best at each charge that the defect held. A relaxation stops, often at its first step in the second functional, once it is predicted to gain under 4 meV more in the first or 8 meV in the second, and that gain is counted. One that runs out of steps may have up to 50 meV left. The size correction (after Kumagai and Oba) uses a static permittivity of 17.2 to 18.2 by axis.", "This K has no valence electron left to give once the defect's charge is −1, so at +1 the further holes are on the host's atoms, some of which may have formed a new bond. Only the nearest neighbours are listed, so longer bonds may be left out. In such a compound of W, HSE06's gap may be too wide as well as too narrow, and the levels' depths err with it. The edges' error also passes into the formation energies of charged states, and of those with a shallow or localised carrier.", "The remaining notes are on the crystal's structure and ground state.", "In a wide-gap oxide of Ti, V, Nb, Ta, Mo or W, the gap in r²SCAN is typically 0 to 15% below the measured edge of absorption, by our tests."], "caution": "Some of these results are doubtful; see the notes after them.", "structure": {"cell": {"a": 10.158, "c": 13.996}, "sites": [["Ba", "18e", 0.3291, 0, 0.25], ["W", "12c", 0, 0, 0.145], ["O", "18e", 0.8549, 0, 0.25], ["O", "36f", -0.0014, 0.1604, 0.0897]], "relaxed_in": "r²SCAN", "starting_structure": "a measured one from the Crystallography Open Database"}, "values": {"host_band_gap_eV": 5.01, "stable_charges": [1, 0, -1], "transition_levels": [{"charges": "+1/0", "above_valence_band_eV": null, "below_conduction_band_eV": null}, {"charges": "0/-1", "above_valence_band_eV": 1.2, "below_conduction_band_eV": 3.81, "kind": "hole localised at the defect"}], "formation_energy_with_fermi_level_at_valence_band_top_eV": {"+1": 1.16, "0": 1.46, "-1": 2.66}, "formation_energy_with_fermi_level_in_mid_gap_eV": 0.16, "growth_for_these_energies": {"favours_the_defect": "most", "chemical_potentials_from_elements_at_0_K_eV": {"K": -2.31, "Ba": -5.26}, "in_equilibrium_with": ["O₂ gas at 1000 K and 1 bar", "solid BaWO₄ from the Materials Project", "solid K₂WO₄ from the Materials Project"]}, "unpaired_electrons": {"+1": 0, "0": 1, "-1": 0}, "capture_of_a_carrier": {"charge_before": 0, "captures": "electron", "zero_phonon_line_eV": 3.81, "relaxation_energy_eV": 1.35, "mean_phonon_energy_meV": 54, "huang_rhys_factor": 25.2, "classical_barrier_to_nonradiative_capture_eV": 1.12, "emission_peak_if_radiative_eV": 2.46, "emission_width_at_300_K_eV": 0.72}}, "ground_state": {"method": "r²SCAN", "program": "our DFT code", "energy_above_hull_meV_per_atom": 0, "magnetic_order": "none"}, "notes_on_the_results": {"notes": ["Aligned by the mean electrostatic potential, HSE06's valence-band top lies 0.76 eV below r²SCAN's, and its conduction-band bottom 0.43 eV above r²SCAN's, whose gap is 3.82 eV with the supercell's settings. These values leave out spin–orbit coupling, which narrows the ground state's gap by 0.05 eV. Unless it is said below, a deep level stays put while those edges move, so its depth changes by that edge's shift.", "The level (+1/0) isn't settled, since if the localised hole comes out too deep, it comes out too near the valence band. The crossing (+1/−1) doesn't depend on that, and lies 0.75 eV above the valence-band top. At the level (0/−1) the hole is localised on a pair of O that were 2.56 Å apart. Its energy is taken from the orbital that it empties, in the distorted cell with that orbital filled, since r²SCAN would spread it out, and moves with the valence-band top from r²SCAN to HSE06.", "At a charge of −1, it has 12 O at 2.89 to 3.04 Å and 2 W at 3.50 Å, where Ba had 12 O at 2.82 to 3.03 Å and 2 W at 3.52 Å. At a charge of +1, it has 12 O at 2.71 to 3.30 Å, where Ba had 12 O at 2.82 to 3.03 Å, and lies 0.3 Å off the site, and one O atom has moved 0.9 Å off its site. At a charge of 0 the defect has the localised hole. It is shared by two O, which close from 2.56 to 2.26 Å and hold 47% and 42% of its orbital.", "At a charge of 0 the defect can capture an electron from the conduction-band bottom, which frees 3.81 eV. The atoms then move, by 4.0 amu^½ Å in mass-weighted distance, and give 1.35 eV to phonons, so the emission peaks at 2.46 eV. Of that relaxation, 0.43 eV is the correction for the cell's size, mostly for the ions' polarisation beyond it. The motion and its forces are only those within the cell. By the forces that set off that motion, the phonons' mean energy is 54 meV, and so the Huang–Rhys factor is 25. That makes the band 0.63 eV wide at half its height in the cold, and 0.72 eV at 300 K. The two states' parabolas cross 1.1 eV up, which is the classical barrier to capture without light. Any error in HSE06's gap passes into these energies. Stiff modes rule the phonons' mean energy, so the Huang–Rhys factor is a lower bound. The electron is taken from its band's edge, though by this method it first traps itself in this crystal, by 0.74 eV, which would lower the zero-phonon line by as much. In our tests in GaN, this method's emission peaks were 0.15 to 0.9 eV too low.", "By this method a hole also traps itself in the perfect crystal, by 0.82 eV, so no more than the rest of its depth binds it to the defect.", "These numbers aren't settled, and are only for information. Counted from the valence-band top, the runs put the level (+1/0) at 0.30 eV.", "O₂ is taken as no richer than at 1000 K and 1 bar, and all else is at 0 K. With the Fermi level less than 2.35 eV below the conduction-band bottom its energy is below zero, so it would form until it had pushed the Fermi level back."]}, "run_times": {"this_property": ["Our DFT code, HSE06 single point with band energies (28 atoms, 3×3×3 k-mesh, bands at 2 k-points): 1.7 min on 16 vCPUs (AMD EPYC).", "Our DFT code, r²SCAN single point with band energies (28 atoms, 54 k-points, bands at 4 k-points): 16 s on 4 vCPUs (AMD EPYC).", "Our DFT code, r²SCAN DFPT Γ-point phonons, permittivity and Born charges with their ground state (28 atoms, 3×3×3 k-mesh, further k-points of its own for the field's response): 56 s on 16 vCPUs (AMD EPYC).", "pydefect, finite-size charge corrections, 15 runs: 2 to 3 s each on 4 vCPUs, summing to 33 s.", "Its runs, timed or not, include those on the perfect crystal, and any on an element, but not those behind its hull of competing phases."]}}